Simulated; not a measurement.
{"formula": "BaPbAl4O8", "space_group": "Imm2", "property": "electric field gradients and quadrupole couplings", "method": {"name": "r²SCAN", "program": "dft", "known_error": "In our tests on 74 crystals, 83 quadrupole couplings of various elements lay typically 10% from the measured ones, and within 25% four times in five, though small ones can be far off."}, "notes": ["The gradients are for atoms at rest. Vzz is the tensor's principal value of largest size. A coupling is the size of eQVzz/h, for the isotope's tabulated quadrupole moment Q (Stone, IAEA, INDC(NDS)-0833, 2021). A site's number counts its element's sites in the structure's order.", "Spin–orbit coupling is left out, which can move the gradients at and beside Pb. In our tests it moved some heavy elements' by next to nothing, and Bi's in Bi₂Se₃ by over half.", "We haven't compared a gradient at Pb with measurement, so the known error doesn't cover it.", "The remaining notes are on the crystal's structure and ground state.", "The gap in r²SCAN is typically 20 to 30% too narrow, by our tests.", "With spin–orbit coupling a gap in r²SCAN is usually too narrow, so it needn't be nearer the real one than the gap without."], "caution": "Some of these results are doubtful; see the notes after them.", "structure": {"cell": {"a": 8.387, "b": 9.204, "c": 5.088}, "sites": [["Ba", "2a", 0, 0, 0], ["Pb", "2b", 0, 0.5, 0.4438], ["Al", "8e", 0.2031, 0.335, 0.9668], ["O", "4c", 0.211, 0, 0.5719], ["O", "4d", 0, 0.3342, 0.0495], ["O", "8e", 0.2229, 0.3204, 0.6243]], "relaxed_in": "r²SCAN", "starting_structure": "a calculated one, made by putting other elements into a structure from the Materials Project or the Crystallography Open Database and relaxing it with the learned potential PET-OMat"}, "values": {"sites": {"Ba": {"Vzz_1e21_V_per_m2": -12.1, "asymmetry": 0.09, "isotope": "137Ba", "quadrupole_coupling_size_MHz": 68.8, "highest_NQR_line_MHz": 34.4}, "Pb": {"Vzz_1e21_V_per_m2": 8.73, "asymmetry": 0.21}, "Al": {"Vzz_1e21_V_per_m2": -0.71, "asymmetry": 0.99, "isotope": "27Al", "quadrupole_coupling_size_MHz": 2.52, "highest_NQR_line_MHz": 0.668}, "O1": {"Vzz_1e21_V_per_m2": 2.47, "asymmetry": 0.33, "isotope": "17O", "quadrupole_coupling_size_MHz": 1.53, "highest_NQR_line_MHz": 0.449}, "O2": {"Vzz_1e21_V_per_m2": -3.12, "asymmetry": 0.49, "isotope": "17O", "quadrupole_coupling_size_MHz": 1.93, "highest_NQR_line_MHz": 0.556}, "O3": {"Vzz_1e21_V_per_m2": -2.24, "asymmetry": 0.92, "isotope": "17O", "quadrupole_coupling_size_MHz": 1.38, "highest_NQR_line_MHz": 0.371}}}, "ground_state": {"method": "r²SCAN", "program": "dft", "energy_above_hull_meV_per_atom": 17, "magnetic_order": "none"}, "notes_on_the_results": {"notes": ["By Löwdin's projections, Al's p orbital along the axis of Vzz holds 0.43 electrons, and the two across it 0.41 each on average. These counts move charge from anions to cations, so they compare only between sites with like neighbours, and to about 0.03 electron. In our tests an imbalance of under 0.2 electron followed the gradient poorly.", "Where the asymmetry is near 1, Vzz's sign and axis say little."]}, "run_times": {"this_property": ["r²SCAN single point with electric field gradients (14 atoms, 256 k-points): 23 s on 4 vCPUs (Intel Xeon).", "r²SCAN single point (14 atoms, 256 k-points): 38 s on 4 vCPUs (Intel Xeon).", "Together these used 4.1 vCPU-minutes."]}}